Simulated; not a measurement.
{"formula": "SrSeO4", "space_group": "I4_1/amd", "property": "orbital make-up of the electronic states", "method": {"name": "r²SCAN, with Löwdin's projections of the states", "program": "our DFT code", "known_error": "In our tests on 61 crystals, our DFT code and VASP agreed within 0.05 eV on a centre and 1 point on a share nine times in ten, but another choice of orbitals often changes a share by 10 to 60% of itself, and typically moves a centre by 0.1 eV, or by 0.3 for an early metal's d and 0.7 for a metal's p."}, "notes": ["Our DFT code projects the states on free atoms' orbitals, made orthogonal by Löwdin's method, and our own script averages over energy, so counts and shares are approximate.", "A shell's centre is the mean energy of the middle 80% of its filled states, over all its element's atoms, and its marks are the means around their 10% and 90% points. Its count includes its share of the bonds, so a formally empty shell has one too.", "What a shell has below the lowest energy that is counted, as in the 2s bands of N, O and F, is left out, so its count can be short.", "Energies are from the valence-band top, and states are counted down to −12 eV. A shell may have gaps between its marks, so its centre is a mean and needn't be a level. Weight in a distant band can pull a mark far out, and the centre too.", "The shares of the highest filled and the lowest empty state are means over any states that are degenerate with them. Those within 0.3 eV can differ, since a flatter band nearby can outweigh that state.", "The empty d shell of Sr is projected on for the shares, and not for the counts.", "The d shell of Sr is wide enough to take in part of the neighbours' states, so its weight in the filled states can be too high.", "These states are calculated without spin–orbit coupling, which would split Se 4p.", "The remaining notes are on the crystal's structure and ground state.", "The gap in r²SCAN is typically 20 to 30% too narrow, by our tests."], "caution": "Some of these results are doubtful; see the notes after them.", "structure": {"origin_choice": 2, "cell": {"a": 7.501, "c": 6.613}, "sites": [["Sr", "4a", 0, 0.75, 0.125], ["Se", "4b", 0, 0.25, 0.375], ["O", "16h", 0, 0.0768, 0.2224]], "relaxed_in": "r²SCAN", "starting_structure": "a calculated one from the Open Quantum Materials Database"}, "values": {"filled_shells": {"Se 4p": {"electrons_per_atom": 1.4, "centre_eV": -5.03, "lower_mark_eV": -5.3, "upper_mark_eV": -3.9}, "O 2p": {"electrons_per_atom": 5.0, "centre_eV": -1.85, "lower_mark_eV": -5.3, "upper_mark_eV": -0.3}}, "shares_within_0.3_eV_of_the_valence_band_top_percent": {"O 2p": 98, "Sr 4d": 1, "the rest": 1}, "shares_within_0.3_eV_of_the_conduction_band_bottom_percent": {"O 2p": 28, "Sr 4d": 4, "the rest": 68}, "shares_of_the_highest_filled_state_percent": {"O 2p": 99, "the rest": 1}, "shares_of_the_lowest_empty_state_percent": {"O 2p": 25, "Sr 4d": 4, "the rest": 71}}, "ground_state": {"method": "r²SCAN", "program": "our DFT code", "energy_above_hull_meV_per_atom": 27, "magnetic_order": "none"}, "notes_on_the_results": {"notes": ["The rest of the states lies in shells that aren't named, such as most elements' outer s, or in no orbital, as between the atoms. At the conduction-band bottom it is so large that the named shells are a poor description. Most metals' empty p shells aren't projected on, so their neighbours' counts and shares take in part of that weight.", "The remaining notes are on the crystal's structure and ground state.", "The crystal lies 27 meV per atom above another structure of this formula, a measured one (COD 9014342) in space group P2_1/c."]}, "run_times": {"this_property": ["Our DFT code, r²SCAN single point with density of states, 2 runs (12 atoms, 5×5×5 k-mesh, 11×11×11 k-mesh for the density of states): 10 s each on 16 vCPUs (AMD EPYC).", "Of these, the runs added for the analysis of the shells (methods run: r²SCAN) used 2.7 vCPU-minutes.", "Of these, the runs added for the analysis of the band edges (methods run: r²SCAN) used 2.7 vCPU-minutes.", "A calculation may also rest on runs that weren't added for it."]}}